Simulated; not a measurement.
{"formula": "Ga3AlP4", "space_group": "P-43m", "property": "a dopant's or impurity's charge states, levels and formation energy", "of": {"defect": "Na on Ga's site"}, "series": ["Guests on Ga's site in Ga3AlP4 (P-43m)", "Na on Ga's site in different crystals"], "results": {"r²SCAN": {"method": {"name": "r²SCAN supercell at one k-point, searched from several starting structures in PBEsol, corrected for its size, and set against HSE06's band edges", "program": "VASP 6.6.1 for the supercells and the alignment of the band edges, and our DFT code for the host's permittivities, gap in HSE06 and competing phases, with our own scripts for the search, the relaxations and the size correction", "known_error": "As it's run here, against 16 measured levels of s and p elements on a site (12 in Si or Ge), this method was 0.09 eV off on average, or 7% of the gap (34% at worst), where guessing mid-gap is 31% off. That passed our mark. It gave no value for 2 more. The tests of the method as it's run here weren't blind: the calculation, and our rules for which values count, were refined after results on those cases had been seen, though nothing was fitted to them. Localised holes have come out as much as 0.8 eV too deep, which for Zn in Ga₂O₃ was 108% of the measured depth. Formation energies were checked only for 8 interstitial 3d metals in Si, and were 0.43 eV (16%) from measured ones on average, and mostly too low.", "formation_energies": "They are VASP's, all raised by 0.01 eV, which is our DFT code's difference from it on single points at a charge of −2, each with its own elements. That is because VASP's PAW files here are lighter."}, "values": {"host_band_gap_in_HSE06_eV": 2.29, "stable_charges": [1, 0, -1, -2], "transition_levels": [{"charges": "+1/0", "above_valence_band_eV": 0.07, "below_conduction_band_eV": 2.21}, {"charges": "0/-1", "above_valence_band_eV": null, "below_conduction_band_eV": null}, {"charges": "-1/-2", "rests_on": "the carrier's orbital in the distorted cell without it, which avoids self-interaction", "above_valence_band_eV": 0.87, "below_conduction_band_eV": 1.42, "kind": "hole localised at the defect"}], "formation_energy_with_fermi_level_at_valence_band_top_eV": {"+4": 3.71, "+3": 4.17, "+1": 3.27, "0": 3.35, "-1": 3.85, "-2": 4.72}, "formation_energy_with_fermi_level_in_mid_gap_eV": 2.43, "growth_for_these_energies": {"favours_the_defect": "most", "chemical_potentials_from_elements_at_0_K_eV": {"Na": -0.71, "Ga": -0.74}, "in_equilibrium_with": ["solid NaP from the Materials Project", "solid GaP from the Materials Project"]}, "unpaired_electrons": {"+1": 3, "0": 2, "-1": 1, "-2": 0}}, "bader_charges": {"method": "Bader's partition of r²SCAN's density in our DFT code, on VASP's structures and spins, in units of e. They are usually much smaller than formal charges.", "by_the_cell's_charge": {"+1": {"guest": 0.79, "atom_that_it_replaces": 0.92, "nearest_neighbours": [{"element": "P", "count": 4, "mean_charge": -1.17, "in_the_perfect_crystal": -1.24}]}, "0": {"guest": 0.79, "atom_that_it_replaces": 0.92, "nearest_neighbours": [{"element": "P", "count": 4, "mean_charge": -1.26, "in_the_perfect_crystal": -1.24}]}, "−2": {"guest": 0.78, "atom_that_it_replaces": 0.92, "nearest_neighbours": [{"element": "P", "count": 4, "mean_charge": -1.44, "in_the_perfect_crystal": -1.24}]}}}, "second_code": {"method": "Our DFT code repeated the stable states in r²SCAN as single points on VASP's structures and spins, with its own PAW files and its own energies of the elements. It then searched each for a lower electronic state, with the spin free and the atoms held. The structures, the band edges, any change in a larger supercell and any hydrogen-like estimate are taken from the first calculation, so those aren't checked. For a localised carrier only the closed shell at its structure was repeated, since its energy is taken from that.", "levels_above_valence_band": {"(+1/0)": {"VASP_eV": 0.07, "dft_eV": 0.06, "difference_as_percent_of_the_gap": -0.4}, "(−1/−2)": {"VASP_eV": 0.87, "dft_eV": 0.86, "difference_as_percent_of_the_gap": -0.5}}, "formation_energy_from_the_elements_in_mid_gap": {"VASP_eV": 2.45, "dft_eV": 2.46, "difference_as_percent": 0.5}, "search_by_charge": {"+1": "It found no state more than 0.05 eV lower.", "0": "It found no state more than 0.05 eV lower.", "−2": "It found no state more than 0.05 eV lower."}}}, "HSE06": {"method": {"name": "HSE06 supercell at one k-point, with the atoms relaxed from where r²SCAN left them after a search in PBEsol, and corrected for its size", "program": "Our DFT code, after the semilocal runs in VASP 6.6.1, with our own scripts for the search, the relaxations and the size correction", "known_error": "As it's run here, against 18 measured levels of s and p elements on a site (13 in Si or Ge), this method was 0.08 eV off on average, or 9% of the gap (36% at worst), and mostly too high, where guessing mid-gap is 32% off. That passed our mark. The tests of the method as it's run here weren't blind: the calculation, and our rules for which values count, were refined after results on those cases had been seen, though nothing was fitted to them. It usually binds a localised hole less deeply than the study in r²SCAN does."}, "values": {"host_band_gap_eV": 2.29, "stable_charges": [0, -1, -2], "transition_levels": [{"charges": "0/-1", "above_valence_band_eV": 0.45, "below_conduction_band_eV": 1.84}, {"charges": "-1/-2", "above_valence_band_eV": 0.78, "below_conduction_band_eV": 1.51}], "capture_of_a_carrier": {"charge_before": -1, "captures": "electron", "zero_phonon_line_eV": 1.51, "relaxation_energy_eV": 0.29, "mean_phonon_energy_meV": 31, "huang_rhys_factor": 9.5, "classical_barrier_to_nonradiative_capture_eV": 1.25, "emission_peak_if_radiative_eV": 1.21, "emission_width_at_300_K_eV": 0.31}}}, "DD-RSH-CAM": {"method": {"name": "DD-RSH-CAM supercell at one k-point, with the atoms relaxed from where r²SCAN left them after a search in PBEsol, and corrected for its size", "program": "Our DFT code, after the semilocal runs in VASP 6.6.1, with our own scripts for the search, the relaxations and the size correction", "known_error": "As it's run here, against 16 measured levels of s and p elements on a site (13 in Si or Ge), this method was 0.10 eV off on average, or 10% of the gap (42% at worst), and mostly too high, where guessing mid-gap is 31% off. That passed our mark. It gave no value for 2 more. The tests of the method as it's run here weren't blind: the calculation, and our rules for which values count, were refined after results on those cases had been seen, though nothing was fitted to them. Localised holes have come out over 1 eV too deep, which for Li in MgO is over 150% of the measured depth."}, "values": {"host_band_gap_eV": 2.37, "stable_charges": [4, 0, -1, -2], "further_charges_may_be_stable": true, "transition_levels": [{"charges": "+4/0", "above_valence_band_eV": 0.08, "below_conduction_band_eV": 2.29}, {"charges": "0/-1", "above_valence_band_eV": 0.55, "below_conduction_band_eV": 1.83}, {"charges": "-1/-2", "above_valence_band_eV": 0.87, "below_conduction_band_eV": 1.51}]}}}, "formation_energy_from_the_elements_in_mid_gap": {"about": "The guest comes from its element at 0 K, and any atom that it replaces returns to its own, so no compound limits their chemical potentials. The Fermi level is in the middle of HSE06's gap, and each method has its own lowest charge there. The elements have r²SCAN's structures and magnetic orders in each method, but for weak moments and moves worth under 0.05 eV, and any change that r²SCAN found in a larger supercell is added in each. Unless it's noted otherwise, the r²SCAN and rev-vdW-DF2 values are VASP's, shifted by our DFT code's difference from it on single points in r²SCAN. The HSE06 value comes from the same code and supercells as its levels, with no dispersion forces. The rev-vdW-DF2 value comes from single points in VASP on r²SCAN's structures and spins, at each charge within 0.5 eV of the lowest in r²SCAN. HSE06's and rev-vdW-DF2's formation energies haven't been checked against measurements.", "r²SCAN": {"program": "VASP, shifted towards our DFT code", "charge": -2, "energy_eV": 2.46}, "HSE06": {"program": "our DFT code", "charge": -2, "energy_eV": 2.7, "by_charge_with_fermi_level_at_valence_band_top_eV": {"0": 3.76, "−1": 4.21, "−2": 4.99}}, "rev-vdW-DF2": {"program": "VASP, shifted towards our DFT code", "charge": -2, "energy_eV": 2.38}, "agreement": {"on_the_sign": "they agree", "spread_eV": 0.32, "spread_as_percent_of_the_mean_size": 13}}, "explaining_quantities": {"about": "These are for the first supercell, and the charges that came out stable, except those whose energy is only an estimate. Each functional relaxes from the last one's structure, and stops once it's predicted to gain under 8 meV more (16 in r²SCAN, after its first step), so distances may be a few hundredths of an Å off its own minimum, or still the last one's. One k-point can split bonds that should be equal, by as much as 6% for a soft centre in a narrow gap, and so a splitting of that size doesn't show a real distortion. A guest's move off its site may be false too. Orbitals are Kohn–Sham ones at the supercell's one k-point, which misses the band edges, and count from that functional's own valence-band top with no correction for the cell's charge, so they aren't transition levels. The nearest atoms needn't all be bonded.", "host_band_edges_on_r²SCAN's_structure_with_the_mean_potentials_aligned": {"r²SCAN": {"valence_band_top_eV": 0.0, "conduction_band_bottom_eV": 1.89}, "HSE06": {"valence_band_top_eV": -0.26, "conduction_band_bottom_eV": 2.03}}, "host_static_permittivity_in_r²SCAN_principal_values": [10.9, 10.9, 10.9], "r²SCAN": {"moments_and_shares": "within VASP's atomic spheres", "nearest_atoms_of_the_replaced_atom_Å": {"P": [2.36, 2.36, 2.36, 2.36]}, "by_charge": {"+1": {"no_atom_moved_in_this_functional": true, "nearest_atoms_Å": {"P": [2.65, 2.65, 2.66, 2.7]}, "guest_off_its_site_Å": 0.23, "largest_move_of_a_host_atom_Å": 0.43, "the_cell's_moment_μB": 3, "moment_on_the_guest_μB": 0.03, "highest_filled_orbital": {"eV": -0.53, "percent_on_the_guest": 1}, "lowest_empty_orbital": {"eV": 0.03, "percent_on_the_guest": 2}}, "0": {"nearest_atoms_Å": {"P": [2.63, 2.63, 2.66, 2.66]}, "guest_off_its_site_Å": 0.26, "largest_move_of_a_host_atom_Å": 0.44, "the_cell's_moment_μB": 2, "moment_on_the_guest_μB": 0.02, "highest_filled_orbital": {"eV": -0.11, "percent_on_the_guest": 2}, "lowest_empty_orbital": {"eV": 0.29, "percent_on_the_guest": 2}}, "-1": {"nearest_atoms_Å": {"P": [2.59, 2.59, 2.6, 2.62]}, "guest_off_its_site_Å": 0.23, "largest_move_of_a_host_atom_Å": 0.49, "percent_of_the_trapped_carrier_on_the_guest": 3}, "-2": {"nearest_atoms_Å": {"P": [2.57, 2.57, 2.57, 2.57]}, "guest_off_its_site_Å": 0.02, "largest_move_of_a_host_atom_Å": 0.21, "the_cell's_moment_μB": 0, "highest_filled_orbital": {"eV": 0.16, "percent_on_the_guest": 2}, "lowest_empty_orbital": {"eV": 2.24, "percent_on_the_guest": 0}}}}, "HSE06": {"moments_and_shares": "Hirshfeld's and Voronoi's, in our DFT code", "nearest_atoms_of_the_replaced_atom_Å": {"P": [2.36, 2.36, 2.36, 2.36]}, "by_charge": {"0": {"nearest_atoms_Å": {"P": [2.62, 2.62, 2.66, 2.67]}, "guest_off_its_site_Å": 0.29, "largest_move_of_a_host_atom_Å": 0.46, "the_cell's_moment_μB": 2, "moment_on_the_guest_μB": 0.09, "highest_filled_orbital": {"eV": -0.16, "percent_on_the_guest": 5}, "lowest_empty_orbital": {"eV": 0.69, "percent_on_the_guest": 8}}, "-1": {"nearest_atoms_Å": {"P": [2.58, 2.58, 2.58, 2.66]}, "guest_off_its_site_Å": 0.2, "largest_move_of_a_host_atom_Å": 0.5, "the_cell's_moment_μB": 1, "moment_on_the_guest_μB": 0.05, "highest_filled_orbital": {"eV": -0.03, "percent_on_the_guest": 5}, "lowest_empty_orbital": {"eV": 0.75, "percent_on_the_guest": 7}}, "-2": {"nearest_atoms_Å": {"P": [2.56, 2.56, 2.56, 2.56]}, "guest_off_its_site_Å": 0.02, "largest_move_of_a_host_atom_Å": 0.21, "the_cell's_moment_μB": 0, "highest_filled_orbital": {"eV": 0.07, "percent_on_the_guest": 6}, "lowest_empty_orbital": {"eV": 2.66, "percent_on_the_guest": 1}}}}, "DD-RSH-CAM": {"moments_and_shares": "Hirshfeld's and Voronoi's, in our DFT code", "nearest_atoms_of_the_replaced_atom_Å": {"P": [2.37, 2.37, 2.37, 2.37]}, "by_charge": {"+4": {"nearest_atoms_Å": {"Ga": [2.52, 2.52], "Al": [2.54], "P": [2.61, 2.67, 2.68, 2.7, 2.71, 2.72, 2.73]}, "guest_off_its_site_Å": 2.42, "largest_move_of_a_host_atom_Å": 2.18, "the_cell's_moment_μB": 0, "highest_filled_orbital": {"eV": -0.78, "percent_on_the_guest": 1}, "lowest_empty_orbital": {"eV": 1.8, "percent_on_the_guest": 0}}, "0": {"nearest_atoms_Å": {"P": [2.61, 2.61, 2.65, 2.65]}, "guest_off_its_site_Å": 0.29, "largest_move_of_a_host_atom_Å": 0.44, "the_cell's_moment_μB": 2, "moment_on_the_guest_μB": 0.09, "highest_filled_orbital": {"eV": -0.15, "percent_on_the_guest": 5}, "lowest_empty_orbital": {"eV": 0.83, "percent_on_the_guest": 8}}, "-1": {"nearest_atoms_Å": {"P": [2.57, 2.57, 2.57, 2.64]}, "guest_off_its_site_Å": 0.26, "largest_move_of_a_host_atom_Å": 0.54, "the_cell's_moment_μB": 1, "moment_on_the_guest_μB": 0.05, "highest_filled_orbital": {"eV": -0.03, "percent_on_the_guest": 5}, "lowest_empty_orbital": {"eV": 0.94, "percent_on_the_guest": 7}}, "-2": {"nearest_atoms_Å": {"P": [2.55, 2.55, 2.55, 2.55]}, "guest_off_its_site_Å": 0.02, "largest_move_of_a_host_atom_Å": 0.19, "the_cell's_moment_μB": 0, "highest_filled_orbital": {"eV": 0.09, "percent_on_the_guest": 6}, "lowest_empty_orbital": {"eV": 2.78, "percent_on_the_guest": 1}}}}}, "structure": {"host": {"relaxed_in": "r²SCAN", "relaxed_by": "our DFT code", "cell": {"a": 5.459}, "sites": [["Ga", "3c", 0, 0.5, 0.5], ["Al", "1a", 0, 0, 0], ["P", "4e", 0.25, 0.25, 0.25]], "starting_structure": "an ordered model of a disordered alloy, made by putting other elements into a structure from the Materials Project or the Crystallography Open Database and relaxing it with the learned potential PET-OMat"}, "defect_in_r²SCAN": {"supercell_vectors_Å": [[-5.459, -5.459, 5.459], [-5.459, 5.459, 5.459], [-5.459, 0.0, -10.919]], "the_16_nearest_atoms_from_the_guest_by_charge_Å": {"+1": [["P", -1.43, -1.68, 1.46], ["P", -1.38, 1.5, -1.71], ["P", 1.72, 1.49, 1.39], ["P", 1.6, -1.5, -1.58], ["Ga", -2.63, -0.04, 2.63], ["Ga", -2.61, 2.72, -0.13], ["Al", 0.15, 2.72, 2.62], ["Ga", -2.61, -2.84, -0.19], ["Al", 0.23, -2.84, 2.64], ["Ga", -2.6, -0.07, -2.92], ["Ga", 2.94, -0.07, 2.62], ["Al", 0.2, 2.72, -2.92], ["Al", 0.15, -2.79, -2.88], ["Ga", 2.95, 2.72, -0.16], ["Ga", 2.91, -2.8, -0.14], ["Ga", 2.91, -0.05, -2.87]], "0": [["P", -1.43, -1.68, 1.42], ["P", 1.43, -1.68, -1.43], ["P", 1.63, 1.34, 1.62], ["P", -1.63, 1.33, -1.62], ["Al", -0.03, 2.51, 2.78], ["Al", 0.04, 2.5, -2.78], ["Ga", -2.8, 2.51, 0.03], ["Ga", 2.8, 2.51, -0.04], ["Ga", -2.74, -0.31, 2.73], ["Ga", 2.74, -0.31, -2.73], ["Ga", 2.78, -0.32, 2.78], ["Ga", -2.78, -0.32, -2.79], ["Al", -0.03, -3.0, 2.72], ["Al", 0.03, -3.0, -2.72], ["Ga", 2.72, -3.01, -0.04], ["Ga", -2.72, -3.01, 0.03]], "-1": [["P", 1.57, 1.31, 1.59], ["P", 1.55, -1.61, -1.31], ["P", -1.31, -1.61, 1.56], ["P", -1.53, 1.5, -1.51], ["Al", 0.16, 2.64, -2.65], ["Ga", -2.68, 2.65, 0.18], ["Ga", -2.67, -0.19, -2.66], ["Ga", 2.87, -0.21, -2.57], ["Ga", 2.87, 2.58, 0.18], ["Ga", -2.6, -0.21, 2.86], ["Al", 0.17, 2.59, 2.88], ["Al", 0.17, -2.91, -2.6], ["Ga", -2.61, -2.91, 0.19], ["Ga", 2.84, -0.12, 2.86], ["Ga", 2.85, -2.91, 0.09], ["Al", 0.08, -2.9, 2.87]], "-2": [["P", 1.49, 1.47, 1.49], ["P", -1.48, 1.47, -1.5], ["P", 1.46, -1.52, -1.47], ["P", -1.46, -1.52, 1.46], ["Ga", -2.74, -0.08, 2.72], ["Ga", -2.74, 2.73, -0.04], ["Ga", 2.74, -0.07, -2.73], ["Al", 0.04, 2.73, 2.74], ["Ga", 2.75, 2.73, 0.03], ["Ga", 2.74, 0.02, 2.74], ["Al", -0.03, 2.73, -2.75], ["Ga", -2.74, 0.02, -2.75], ["Al", -0.04, -2.78, 2.75], ["Ga", 2.75, -2.79, -0.05], ["Ga", -2.75, -2.79, 0.04], ["Al", 0.04, -2.78, -2.76]]}}}, "notes": {"on all the methods": ["Charges from +4 to −2 were calculated, in a supercell of 48 atoms whose images lie 9.5 Å apart. There, at one mean-value k-point, away from Γ, VASP relaxed 77 defect structures with PBEsol, and then, with r²SCAN, the best at each charge that the defect held. A relaxation stops, often at its first step in the second functional, once it is predicted to gain under 4 meV more in the first or 8 meV in the second (16 after its first step), and that gain is counted. One that runs out of steps may have up to 50 meV left. The size correction (after Kumagai and Oba) uses a static permittivity of 10.9. Of the structures in PBEsol, 44 began from random distortions, at charges of +4, +1, 0, −1 and −2, and two of these came to no usable end. Where PBEsol left other forms near the best there, the lowest few were relaxed in r²SCAN too. Last, four in PBEsol began from the best structure of a nearby charge. That stage found no clearly lower state that is counted.", "With r²SCAN, VASP also ran the states that are stable or nearly so in a larger supercell, of 96 atoms whose images lie 13.4 Å apart, but at a charge of +1, a carrier that was held in the first cell didn't stay localised there by our test, which can be too strict. So they all keep the first cell's energies, of which that state's is less sure than usual.", "Only the nearest neighbours are listed, so longer bonds may be left out.", "Every value leaves out spin–orbit coupling, which in r²SCAN narrows the host's gap by 0.02 eV (1%).", "The host was relaxed with its symmetry kept. On a coarser k-mesh that both codes took, VASP's gap with the supercell's PAW files differs from our DFT code's in HSE06 by +0.000 eV (+0.0%), and in DD-RSH-CAM by +0.007 eV (+0.3%).", "DD-RSH-CAM's share of exact exchange comes from the electronic permittivity in r²SCAN, and wasn't made self-consistent. Fitted to the screening in the random-phase approximation on r²SCAN's bands, its inverse range is 1.25 Å⁻¹.", "The search can still miss a lower structure. In 91 settled defects of a random sample, twelve further random starting structures at each charge that they held lowered the least energy at some Fermi level by over 0.1 eV in 11, in r²SCAN's first supercell. The median of those falls was 0.4 eV (17% of the gap), and the largest 1.9 eV. Counting unstable charges too, 27 of 424 states fell by over 0.1 eV. This record's values include no such further random structures.", "To scale any error here, 0.1 eV is 4.4% of this crystal's gap in HSE06. The tests and other runs of ours that the methods' notes cite mostly used earlier builds of the programs."], "on r²SCAN": ["Aligned by the mean electrostatic potential, HSE06's valence-band top lies 0.26 eV below r²SCAN's, and its conduction-band bottom 0.14 eV above r²SCAN's, whose gap is 1.89 eV with the supercell's settings. Unless it is said below, a deep level stays put while those edges move, so its depth changes by that edge's shift.", "The level (0/−1) isn't settled, since if the localised hole comes out too deep, it comes out too near the valence band. The crossing (0/−2) doesn't depend on that, and lies 0.69 eV above the valence-band top. At the level (−1/−2) the hole is localised on a single P (one with 1 Al, 2 Ga and 1 Na neighbours). Its energy is taken from the orbital that it empties, in the distorted cell with that orbital filled, since r²SCAN would spread it out, and moves with the valence-band top from r²SCAN to HSE06. In our tests holes that spread this far over their neighbours came out 0.2 to 0.3 eV too deep in a cell of the usual size.", "At a charge of −2, it has 4 P at 2.57 Å, where Ga had 4 P at 2.36 Å. At a charge of 0, with two unpaired electrons and 54% of the atoms' spin on two P, it has 4 P at 2.63 to 2.66 Å, where Ga had 4 P at 2.36 Å, and lies 0.3 Å off the site. At a charge of +1, with three unpaired electrons and 64% of the atoms' spin on four P, it has 4 P at 2.65 to 2.70 Å, where Ga had 4 P at 2.36 Å. At a charge of −1 the defect has the localised hole. 50% of its orbital is on one P. The P's bond to Al, of 2.29 Å, lengthens by 0.05 Å, its 2 bonds to Ga, of 2.30 Å, lengthen by 0.04 Å, and its bond to Na, of 2.57 Å, lengthens by 0.06 Å. The P moves 0.22 Å relative to those neighbours.", "At a charge of +4 it or the atoms near it can rearrange, but the best such structure that was found misses being stable by 0.43 eV where it comes nearest: it has 2 Ga at 2.51 Å, 1 Al at 2.54 Å and 7 P at 2.60 to 2.74 Å, where Ga had 4 P at 2.36 Å, and lies 2.4 Å off the site, and one P atom has moved 2.2 Å towards the defect's site, and two P have formed a bond of 2.32 Å.", "These energies put the crystal 3 meV per atom above its competing phases of other formulas, which is within the functional's error, so it is taken as level with them, which narrows the chemical potentials' range or fixes them.", "The following capture's numbers are only for information, and aren't settled, since the carrier is loosely trapped, and in an earlier test in GaN such a one's emission came out 0.8 eV too low, or 23% of its gap. At a charge of −1 the defect can capture an electron from the conduction-band bottom, which frees 1.42 eV. The atoms then move, by 2.5 amu^½ Å in mass-weighted distance, and give 0.18 eV to phonons, so the emission peaks at 1.24 eV. By the forces that set off that motion, the phonons' mean energy is 30 meV, and so the Huang–Rhys factor is 6.1. That makes the band 0.18 eV wide at half its height in the cold, and 0.24 eV at 300 K. The two states' parabolas cross 2.1 eV up, which is the classical barrier to capture without light. Any error in HSE06's gap passes into these energies.", "These numbers aren't settled, and are only for information. Counted from the valence-band top, the runs put the level (0/−1) at 0.50 eV.", "With the Fermi level at the valence-band top, the formation energy is 4.47 eV at a charge of +2. By these runs that charge is never stable, and in a larger cell the defect may not keep it.", "At a charge of +3, where it isn't stable, the last carriers may be the band's own, which only so small a cell holds near the defect. The size correction reaches 1.9 eV, so the energy at a charge of +4 is less sure. The level (+1/0) lies inside r²SCAN's own valence band, and would leave the gap if it moved with that edge to HSE06's. The level (+1/0) lies so near the valence-band top that the charge +1 may not be stable. The charge −1 is stable by only 0.18 eV, which is within this method's error, so it may not be stable at all.", "The chemical potentials rest on energies at 0 K in r²SCAN, by our DFT code, of the elements, the host and any competing phases, each relaxed within its symmetry and searched for lower magnetic states in small cells. Those phases were picked from lists of known and predicted crystals by earlier calculations and learned potentials' estimates, so one may have been missed. Unmeasured cells that seem to be only the host with a little of the guest weren't counted.", "The formation energy depends only on the difference between the two chemical potentials, and other pairs may give the same."], "on HSE06": ["Our DFT code then relaxed the perfect cell and eight of the defect's structures in HSE06, on the same lattice. The perfect cell's atoms hardly moved. The valence-band top and the gap of 2.29 eV are HSE06's by our DFT code for the crystal's own cell, whose atoms were relaxed likewise, but on a k-mesh and with its symmetry kept. That hardly changed the gap.", "At each structure's end our DFT code searched for a lower electronic state, with the net spin free. The atoms were held in that search, so it can miss a state that is lower only once they have moved. For the states that count it found none more than 0.03 eV lower.", "No positive state was found to be stable in the gap (though the crossing (+1/0) lies only 0.02 eV inside the valence band).", "Counting from the valence-band top, the study from r²SCAN's energies, in the same gap, has (+1/0) at 0.07 eV; (0/−1) unsettled at 0.50 eV; (−1/−2) at 0.87 eV. That study's energy at a charge of −1 isn't plain r²SCAN's, whose self-interaction tends to spread a carrier. The trapped hole's energy is taken from its orbital, as calculated in the same structure without that carrier.", "At a charge of −2, it has 4 P at 2.56 Å, where Ga had 4 P at 2.36 Å. At a charge of −1, with one unpaired electron and 56% of the atoms' spin on one P, it has 4 P at 2.58 to 2.66 Å, where Ga had 4 P at 2.36 Å. At a charge of 0, with two unpaired electrons and 55% of the atoms' spin on two P, it has 4 P at 2.62 to 2.67 Å, where Ga had 4 P at 2.36 Å, and lies 0.3 Å off the site.", "At a charge of +4 it can rearrange, but the best such structure that was found misses being stable by 0.02 eV where it comes nearest: it has 2 Ga at 2.52 Å, 1 Al at 2.55 Å and 7 P at 2.63 to 2.73 Å, where Ga had 4 P at 2.36 Å, and lies 2.4 Å off the site, and one P atom has moved 2.2 Å towards the defect's site, and two P have formed a bond of 2.31 Å.", "The defect's own relaxation in HSE06 gained 0.01 eV at +4, 0.01 eV at +3, 0.01 eV at +2, 0.01 eV at +1, 0.01 eV at 0, 0.09 eV at −1 and 0.00 eV at −2. With self-interaction taken out, the study in r²SCAN traps a hole 0.87 eV from the valence-band top, at a charge of −1. Methods can differ by half an eV or more on such a carrier, even on one structure.", "The atoms then move, by 2.8 amu^½ Å in mass-weighted distance, and give 0.29 eV to phonons, so the emission peaks at 1.21 eV. Of that relaxation, 0.05 eV is the correction for the cell's size, mostly for the ions' polarisation beyond it. The motion and its forces are only those within the cell. By the forces that set off that motion, the phonons' mean energy is 31 meV, and so the Huang–Rhys factor is 9.5. That makes the band 0.22 eV wide at half its height in the cold, and 0.31 eV at 300 K. The two states' parabolas cross 1.3 eV up, which is the classical barrier to capture without light. Any error in HSE06's gap passes into these energies. Stiff modes rule the phonons' mean energy, so the Huang–Rhys factor is a lower bound. This hybrid's light, as it's calculated here, wasn't checked against measurement.", "The search can miss holes that are trapped on separate anions, and the hybrid was given a further start for them only where its notes say so, on one choice of atoms. So a state with several holes may lie lower than any here, by some tenths of an eV or more, which would move or add levels on the valence band's side."], "on DD-RSH-CAM": ["Our DFT code then relaxed the perfect cell and eight of the defect's structures in DD-RSH-CAM, on the same lattice. The perfect cell's atoms moved by up to 0.01 Å, which gained 0.01 eV, and the defect's structures were given the same moves beforehand. The valence-band top and the gap of 2.38 eV are DD-RSH-CAM's by our DFT code for the crystal's own cell, whose atoms were relaxed likewise, but on a k-mesh and with its symmetry kept. That widened the gap by 0.01 eV. DD-RSH-CAM's share of exact exchange falls from 100% at short range to 11% at long range, which is the inverse of the crystal's electronic permittivity, and is half way between at 0.4 Å.", "At each structure's end our DFT code searched for a lower electronic state, with the net spin free. The atoms were held in that search, so it can miss a state that is lower only once they have moved. For the states that count it found none more than 0.03 eV lower.", "As the Fermi level rises through the gap, the defect's charge goes from +4 to 0, then −1, then −2. (+4/0) lies 0.08 eV above the valence-band top and 2.29 eV below the conduction-band bottom.", "Counting from the valence-band top, the study from r²SCAN's energies, in HSE06's gap of 2.3 eV, has (+1/0) at 0.07 eV; (0/−1) unsettled at 0.50 eV; (−1/−2) at 0.87 eV. That puts (+1/0) 2.22 eV and (−1/−2) 1.42 eV below HSE06's conduction-band bottom. That study's energy at a charge of −1 isn't plain r²SCAN's, whose self-interaction tends to spread a carrier. The trapped hole's energy is taken from its orbital, as calculated in the same structure without that carrier.", "At a charge of −2, it has 4 P at 2.55 Å, where Ga had 4 P at 2.37 Å. At a charge of −1, with one unpaired electron and 56% of the atoms' spin on one P, it has 4 P at 2.57 to 2.64 Å, where Ga had 4 P at 2.37 Å, and lies 0.3 Å off the site. At a charge of 0, with two unpaired electrons and 54% of the atoms' spin on two P, it has 4 P at 2.61 to 2.65 Å, where Ga had 4 P at 2.37 Å, and lies 0.3 Å off the site. At a charge of +4, it has 2 Ga at 2.52 Å, 1 Al at 2.54 Å and 7 P at 2.61 to 2.73 Å, where Ga had 4 P at 2.37 Å, and lies 2.4 Å off the site, and one P atom has moved 2.2 Å towards the defect's site, and two P have formed a bond of 2.31 Å.", "At a charge of +2 it can rearrange, but the best such structure that was found misses being stable by 0.62 eV where it comes nearest: it has 2 Ga at 2.54 Å, 1 Al at 2.55 Å and 7 P at 2.59 to 2.73 Å, where Ga had 4 P at 2.37 Å, and lies 2.5 Å off the site, and one P atom has moved 2.3 Å towards the defect's site, and two P have formed a bond of 2.32 Å.", "The defect's own relaxation in DD-RSH-CAM gained 0.02 eV at +4, 0.03 eV at +3, 0.03 eV at +2, 0.01 eV at +1, 0.02 eV at 0, 0.08 eV at −1 and 0.01 eV at −2. With self-interaction taken out, the study in r²SCAN traps a hole 0.87 eV from the valence-band top, at a charge of −1. Methods can differ by half an eV or more on such a carrier, even on one structure.", "Of that relaxation, 0.06 eV is the correction for the cell's size, mostly for the ions' polarisation beyond it. The motion and its forces are only those within the cell. By the forces that set off that motion, the phonons' mean energy is 30 meV, and so the Huang–Rhys factor is 11. That makes the band 0.24 eV wide at half its height in the cold, and 0.33 eV at 300 K. The two states' parabolas cross 0.98 eV up, which is the classical barrier to capture without light. Any error in DD-RSH-CAM's gap passes into these energies. Stiff modes rule the phonons' mean energy, so the Huang–Rhys factor is a lower bound. This hybrid's light, as it's calculated here, wasn't checked against measurement.", "That near the valence-band top, and at so high a charge, (+4/0) may not lie in the gap at all, given the error of the correction for the cell's size.", "The search can miss holes that are trapped on separate anions, and the hybrid was given a further start for them only where its notes say so, on one choice of atoms. So a state with several holes may lie lower than any here, by some tenths of an eV or more, which would move or add levels on the valence band's side.", "At a charge of +4 it has moved so far that it is really an interstitial beside a vacancy.", "This Na has no valence electron left to give once the defect's charge is −2, so at +4 the further holes are on the host's atoms."]}, "run_times": ["HSE06 single point, with a search for lower states, in our DFT code, 2 runs (48 atoms): 47 to 96 s each on 8 vCPUs (AMD EPYC, Intel Xeon).", "HSE06 relaxation, with a search for lower states, in our DFT code, 9 runs (48 atoms): 35 to 619 s each on 8 vCPUs (AMD EPYC, Intel Xeon).", "HSE06 band edges of the host in our DFT code (8 atoms): 6 s on 16 vCPUs (AMD EPYC).", "HSE06 relaxation of the host's own cell in our DFT code (8 atoms): 9 s on 8 vCPUs (AMD EPYC).", "HSE06 band edges of the host in our DFT code (8 atoms): 7 s on 8 vCPUs (AMD EPYC).", "DD-RSH-CAM single point, with a search for lower states, in our DFT code, 2 runs (48 atoms): 44 to 88 s each on 8 vCPUs (AMD EPYC).", "DD-RSH-CAM relaxation, with a search for lower states, in our DFT code, 9 runs (48 atoms): 55 to 503 s each on 8 vCPUs (AMD EPYC, Intel Xeon).", "DD-RSH-CAM band edges of the host in our DFT code (8 atoms): 7 s on 16 vCPUs (AMD EPYC).", "DD-RSH-CAM relaxation of the host's own cell in our DFT code (8 atoms): 35 s on 8 vCPUs (Intel Xeon).", "DD-RSH-CAM band edges of the host in our DFT code (8 atoms): 15 s on 8 vCPUs (AMD EPYC).", "HSE06 single point of a reference in our DFT code, 2 runs (1 to 4 atoms): 14 to 23 s each on 8 vCPUs (AMD EPYC).", "r²SCAN single point, with a search for lower states, in our DFT code, 5 runs (48 atoms): 35 to 76 s each on 8 vCPUs (AMD EPYC, Intel Xeon).", "r²SCAN single point of a reference in our DFT code, 2 runs (1 to 4 atoms): 6 s each on 8 vCPUs (AMD EPYC)."]}